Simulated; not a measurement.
{"formula": "TmNi4P2", "space_group": "P4_2/mnm", "property": "optical response and colour of a metal", "method": {"name": "r²SCAN", "program": "our DFT code", "known_error": "In our tests on 21 metals, its reflectance near 633 nm missed the measured one by 4 percentage points in the median, but by 19 to 28 in copper, TiN and AuAl₂, and in an earlier test by 38 in VN."}, "notes": ["The spectrum is that of independent particles, without local fields or spin–orbit coupling. The free electrons' damping isn't calculated, but taken as 0.1 eV. The transitions between bands are smeared by 0.1 eV, and their lifetimes, which would smooth peaks and dips, are left out.", "A reflectance is a flat surface's at normal incidence, and the colour is that of its mirror reflection in daylight. They and ε are means over polarisations. The film is free-standing and has that mean ε, and the sunlight is AM1.5G. The sphere is far smaller than the wavelength, and a value for a range is a mean over photon energy.", "The 4f electrons of Tm are held in the core, so every transition from or to them is missing.", "The lowest plasmon is taken as the first energy at which ε₁ rises through zero with an ε₂ under 2, or under 5 if that zero is sharp. The strongest peak of energy loss can lie far higher. Over 8 eV ε₁ often grazes zero, so the plasmon can be many eV wide, and another zero could have counted. Its energy hasn't been tested against measurement.", "The remaining notes are on the crystal's structure and ground state.", "Tm is calculated as trivalent, with its 4f electrons held in the core, so their moment and levels are left out. Its PAW file is pslibrary's, regenerated with an added f projector that was set by agreement with VASP."], "values": {"unscreened_plasma_energy_of_free_electrons_eV": 2.84, "least_unscreened_plasma_energy_over_polarisations_eV": 2.63, "polarisation_of_plasmon_and_onset": "along c", "lowest_plasmon_eV": 19.4, "interband_onset_eV": null, "reflectance_percent": {"450 nm": 41, "550 nm": 48, "633 nm": 53, "650 nm": 54}, "permittivity_at_633_nm": {"ε1": -3.6, "ε2": 14}, "interband_ε2": {"0.5 eV": 111, "0.75 eV": 53, "1 eV": 32, "1.25 eV": 24, "1.5 eV": 20, "2 eV": 13, "3 eV": 9.7, "5 eV": 7.6}, "plasmonic_quality_−ε1/ε2_at_633_nm": 0.27, "colour_CIELAB": {"L*": 75, "a*": 2, "b*": 8, "C*": 8}, "sunlight_absorbed_by_an_opaque_piece_percent": 43, "daylight_through_a_10_nm_film_percent": 36, "width_of_hyperbolic_range_eV": 0.0, "absorption_of_a_small_sphere_in_water_um2_per_um3": {"400 to 700 nm": 21, "700 to 1350 nm": 6.3}, "mean_interband_ε2_from_800_to_2500_nm": 41}, "structure": {"cell": {"a": 7.014, "c": 3.551}, "sites": [["Tm", "2a", 0, 0, 0], ["Ni", "8i", 0.1651, 0.5832, 0], ["P", "4f", 0.2795, 0.2795, 0]], "relaxed_in": "r²SCAN", "starting_structure": "a calculated one from the Materials Project"}, "ground_state": {"method": "r²SCAN", "program": "our DFT code", "energy_above_hull_meV_per_atom": 0, "magnetic_order_without_4f_moments": "none"}, "notes_on_the_results": {"notes": ["The free electrons' plasma energy is 2.84 eV (2.6 across c and 3.2 along c). The plasmon is given for light polarised along c, where the crystal conducts best. That polarisation's ε₁ first rises through zero at 2.54 eV, but with an ε₂ of 8.3 that is too damped to count as a plasmon. The lowest zero that is sharp, or has little loss, is the plasmon at 19.40 eV.", "Up to 8 eV, the mean ε₂ of the transitions between bands has a local peak of 8.5 at 5.7 eV. For light polarised along c, the ε₂ of the transitions between bands is already over 1 at 0.3 eV, the lowest energy that is looked at, so no onset is given. A clear window, in which it stays under 1 just above the plasmon, is looked for only where the plasmon lies under 5 eV.", "At 633 nm, depending on the polarisation, it reflects 50% across c and 60% along c, a contrast of 10 points.", "Between 0.5 and 5 eV, a small sphere of it in water absorbs with its most prominent peak at 4.08 eV, where its cross-section for each volume is 44 μm² per μm³ and ε is 0.73 + 7.0i for the polarisation that absorbs most. The sphere's plasmon needs ε₁ near −3.5 and a small ε₂.", "From 7.70 eV to 8 eV, the highest that is looked at, ε₁ is negative for one polarisation and positive for another, and that is the widest of several such stretches. But to count as hyperbolic it has to be larger in size than ε₂ in both, and no such range is 0.05 eV wide. Within that stretch it comes nearest at 7.88 eV, where ε is 0.57 + 7.2i across c and −0.22 + 6.1i along c."]}, "run_times": {"this_property": ["Our DFT code, r²SCAN single point with independent-particle optics (14 atoms, 350 k-points, 106 empty bands): 52 min on 4 vCPUs (AMD EPYC)."]}}